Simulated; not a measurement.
{"material": "Al0.75Sc0.25N with Ga on 8.33% of the cation sites, as a (0001) film at -1% biaxial strain", "series": ["Al0.75Sc0.25N with 4 X on cation sites, in a cell of 48 formula units, as a film at -1% strain: the element X changes", "Al0.75Sc0.25N with 4 Ga on cation sites, in a cell of 48 formula units, as a film: the strain changes", "Al0.75Sc0.25N with n Ga on cation sites, in a cell of 48 formula units, as a film at -1% strain: the number n changes"], "method": "Plane-wave PAW DFT in our DFT code, with static nuclei, in a neutral periodic cell of 48 formula units, Al32Sc12Ga4N48. Structures were searched with the learned potential PET-MAD, which also proposed the steps, and relaxed on r²SCAN+rVV10's forces at the k-point (¼, ¼, ¼). Values in r²SCAN, PBEsol and LDA are each relaxed again in that functional, on its own lattice, and HSE06's are single points on the r²SCAN+rVV10 structures. Energies, gaps and charges are taken on four k-points that include Γ, after a search for lower electronic states, which also tries spin in the main method, and in the others if the gap is narrow. A gap is between the last filled and the first empty level there, a defect's included. The smooth cutoff is centred at 570 eV, or 510 eV in HSE06. The film is a bulk cell with no surfaces, whose plane is held at this strain from the same composition's stress-free wurtzite phase (positive is tensile). Its height is free. The cations are in one fixed quasi-random arrangement. Coordinations are Hoppe's effective ones, with their weighted bond lengths. The dopants' and vacancies' sites aren't searched again in the reversed state, so it can differ in energy. Uniform reversal is a climbing elastic band on which the columns of atoms along c are held in step. The atoms are otherwise free. A barrier is its top over the starting state. That top wasn't tested for a second unstable direction, so a lower way may lie beside it. The polarisation is half the charge that a reversal moves along c, by Berry phases. Those phases, and the images' and the reversed state's energies, are at (¼, ¼, ¼). The steepest slope is the field along c at which the band's own path would run downhill throughout. Nothing is relaxed in a field, so it only estimates the intrinsic coercive field. Real films switch by nuclei and moving walls, at lower fields. The free path holds no atoms, and its barrier depends on the cell's size. It was searched with PET-MAD, on which its way between the saddles rests. The other methods have only the saddle that is highest in the main one.", "known_errors": ["The checks against measurements give mean differences, for r²SCAN+rVV10 unless another method is named. Our marks were set beforehand. A value's is in brackets, and changes between compositions or stresses have to be within 50% of their size, with 80% going the right way.", "The polarisation, against the remanent one of AlScN, AlBN, AlYN, AlGdN, GaScN and ZnMgO films: 7% off on 15 values (mark 10%); the changes are 37% off; 6 of 6 go the right way. This met our marks.", "The steepest slope of a uniform reversal's energy against its polarisation, in stress-free cells, against alloy films' coercive fields: 4.0 times as large on 9 values (mark 50%). This missed our marks. In clamped AlScN it's 6 times. Films switch by nuclei and moving walls.", "That slope's relative changes, against those of coercive fields: the changes are 39% off; 12 of 14 go the right way. This met our marks.", "Barriers have no measured values. Other dopants weren't checked, nor the effects of vacancies.", "VASP's r²SCAN+rVV10 differs by 1% on 6 barriers (of 228 meV per formula unit on average).", "In undoped crystals, on 24 barriers (of 409 meV per formula unit on average), the differences from the RPA are 3% for r²SCAN+rVV10, 4% for r²SCAN, 8% for PBEsol, 4% for LDA and 2% for HSE06.", "The free path is searched twice, the second time harder, and the lower sound one is kept. ", "Our DFT code warns that the Berry phases' mesh is coarse, but 2×2×4 k-points changed 7 polarisations by 0.2% at most.", "Another quasi-random arrangement of the dopants changed 12 uniform barriers by 4% on average, and 19 meV per formula unit at most."], "starting_state": {"r²SCAN+rVV10": {"a_A": 3.191, "c_A": 5.075, "c_over_a": 1.59, "mean_u": 0.3852, "least_and_most_buckling_of_a_column_A": [0.39, 0.66], "volume_per_cation_site_A3": 22.38, "by_element": {"Al": {"coordination": 4.0, "bond_A": 1.894, "bader_charge_e": 2.5}, "Ga": {"coordination": 4.0, "bond_A": 1.949, "bader_charge_e": 1.64}, "Sc": {"coordination": 4.0, "bond_A": 2.063, "bader_charge_e": 1.88}, "N": {"coordination": 3.8, "bond_A": 1.926, "bader_charge_e": -2.27}}, "mean_stress_in_the_plane_GPa": -3.6}, "gap_eV": {"r²SCAN+rVV10": 4.09, "HSE06": 4.97}}, "uniform_reversal": {"by the layered hexagonal structure": {"motion": "Each buckled layer flattens, and buckles the other way.", "barrier_meV_per_formula_unit": {"r²SCAN+rVV10": 381.5, "r²SCAN": 388.5, "PBEsol": 339.5, "LDA": 342.1, "HSE06": 379.7}, "polarisation_uC_per_cm2": {"r²SCAN+rVV10": 123.9, "r²SCAN": 124.0, "PBEsol": 123.2, "LDA": 124.8}, "steepest_slope_as_a_field_there_and_back_MV_per_cm": {"r²SCAN+rVV10": [32.0, 31.4], "r²SCAN": [32.1, 31.6], "PBEsol": [29.0, 28.7], "LDA": [30.1, 29.7]}, "reversed_state's_energy_meV_per_formula_unit": {"r²SCAN+rVV10": 5.5, "r²SCAN": 5.4, "PBEsol": 4.6, "LDA": 4.8}, "r²SCAN+rVV10": {"anions'_mean_travel_against_the_cations_A": 1.168, "effective_charge_of_an_anion_over_that_travel_e": -2.97, "images": {"charge_switched_uC_per_cm2": [0.0, 7.1, 18.5, 35.9, 59.8, 90.1, 123.9, 157.0, 187.4, 211.4, 229.1, 240.7, 247.9], "energy_meV_per_formula_unit": [0.0, 16.2, 64.1, 141.7, 241.8, 339.6, 381.2, 341.4, 244.7, 145.7, 68.5, 21.2, 5.5], "largest_force_left_eV_per_A": 0.02}}, "top": {"r²SCAN+rVV10": {"a_A": 3.191, "c_A": 4.564, "c_over_a": 1.43, "mean_u": 0.5001, "least_and_most_buckling_of_a_column_A": [-0.01, 0.01], "volume_per_cation_site_A3": 20.13, "by_element": {"Al": {"coordination": 3.3, "bond_A": 1.818, "bader_charge_e": 2.52}, "Ga": {"coordination": 3.2, "bond_A": 1.838, "bader_charge_e": 1.7}, "Sc": {"coordination": 4.1, "bond_A": 2.018, "bader_charge_e": 1.85}, "N": {"coordination": 3.3, "bond_A": 1.855, "bader_charge_e": -2.28}}, "mean_stress_in_the_plane_GPa": -34.7}, "gap_eV": {"r²SCAN+rVV10": 2.17, "HSE06": 2.95}}}}, "lowest_free_path_found": {"search": "PET-MAD relaxed 10 paths, towards 1 reversed state. The one that was kept, by its r²SCAN+rVV10 top, began as the route by the layered hexagonal structure, taken by single columns. It has 20 high summits in PET-MAD, of which r²SCAN+rVV10 refined 2.", "barrier_meV_per_formula_unit": {"r²SCAN+rVV10": 86.9, "r²SCAN": 83.0, "PBEsol": 82.5, "LDA": 86.4, "HSE06": 81.9}, "r²SCAN+rVV10": {"barrier_eV_per_cell": 4.17, "barrier_over_the_lowest_uniform_one": 0.23, "columns_at_the_top": {"under a fifth of the way": 7, "on their way": 1, "over four fifths of the way": 16}}, "top": {"r²SCAN+rVV10": {"a_A": 3.191, "c_A": 5.157, "c_over_a": 1.616, "mean_u": 0.5423, "least_and_most_buckling_of_a_column_A": [-0.7, 0.69], "volume_per_cation_site_A3": 22.74, "by_element": {"Al": {"coordination": 3.9, "bond_A": 1.886, "bader_charge_e": 2.5}, "Ga": {"coordination": 4.0, "bond_A": 1.943, "bader_charge_e": 1.64}, "Sc": {"coordination": 4.0, "bond_A": 2.058, "bader_charge_e": 1.88}, "N": {"coordination": 3.8, "bond_A": 1.919, "bader_charge_e": -2.27}}, "mean_stress_in_the_plane_GPa": -4.9}, "gap_eV": {"r²SCAN+rVV10": 3.77, "HSE06": 4.55}}}, "changes": {"from": "Al0.75Sc0.25N with Ga on 8.33% of the cation sites, as a (0001) film at 0% biaxial strain", "the barrier to uniform reversal by the layered hexagonal structure, in meV per formula unit": {"r²SCAN+rVV10": 74.0, "r²SCAN": 72.6, "PBEsol": 72.1, "LDA": 75.1, "HSE06": 72.8, "methods_agree_on_the_sign": "yes"}, "the barrier on the lowest free path found, in meV per formula unit": {"r²SCAN+rVV10": 10.0, "r²SCAN": 8.7, "PBEsol": 9.0, "LDA": 10.3, "HSE06": 8.0, "methods_agree_on_the_sign": "yes"}, "the polarisation that reverses by the layered hexagonal structure, in μC/cm²": {"r²SCAN+rVV10": 5.7, "r²SCAN": 5.6, "PBEsol": 6.1, "LDA": 6.4, "methods_agree_on_the_sign": "yes"}}, "r²SCAN+rVV10_structure_at_the_top_by_the_layered_hexagonal_structure": {"cell_A": [[9.574, 0.0, 0.0], [0.0, 11.055, 0.0], [0.0, 0.0, 9.129]], "fractional_positions": {"Al": "0.9964 0.0083 0.9725; 0.1556 0.2549 0.9739; 0.9991 0.1647 0.2286; 0.1647 0.4123 0.2246; 0.9963 0.0017 0.4697; 0.1575 0.2498 0.4679; 0.9916 0.1664 0.7134; 0.9996 0.4975 0.9704; 0.1630 0.9237 0.2219; 0.9949 0.5018 0.4702; 0.1600 0.7519 0.4724; 0.9936 0.6674 0.7176; 0.1590 0.9196 0.7206; 0.3288 0.1715 0.2215; 0.4997 0.4079 0.2279; 0.5054 0.2461 0.4738; 0.3305 0.4951 0.9716; 0.5026 0.7426 0.9671; 0.5010 0.9220 0.2253; 0.5049 0.7504 0.4749; 0.5061 0.9156 0.7172; 0.8372 0.2501 0.9754; 0.6671 0.1609 0.2260; 0.6722 0.9983 0.4717; 0.8310 0.2483 0.4670; 0.6735 0.1602 0.7191; 0.8354 0.7499 0.9661; 0.8387 0.9211 0.2293; 0.6725 0.5011 0.4702; 0.8362 0.7524 0.4751; 0.6764 0.6726 0.7151; 0.8385 0.9177 0.7129", "Ga": "0.1567 0.4164 0.7159; 0.0016 0.6703 0.2226; 0.8369 0.4133 0.7174; 0.6735 0.5041 0.9726", "Sc": "0.1570 0.7509 0.9708; 0.3328 0.0006 0.9720; 0.5048 0.2520 0.9752; 0.3331 0.9990 0.4704; 0.3259 0.1699 0.7212; 0.5115 0.4176 0.7198; 0.3327 0.6634 0.2216; 0.3306 0.4928 0.4709; 0.3317 0.6716 0.7203; 0.6747 0.9920 0.9714; 0.8353 0.4137 0.2232; 0.6699 0.6709 0.2242", "N": "0.0001 0.0038 0.2247; 0.1611 0.2477 0.2235; 0.9961 0.1649 0.4699; 0.1482 0.4108 0.4602; 0.9982 0.0047 0.7176; 0.1453 0.2535 0.7189; 0.9970 0.1700 0.9722; 0.1638 0.4179 0.9804; 0.0121 0.5066 0.2202; 0.1611 0.7618 0.2203; 0.9989 0.6654 0.4806; 0.1523 0.9137 0.4698; 0.9969 0.5043 0.7202; 0.1502 0.7577 0.7229; 0.9840 0.6563 0.9595; 0.1531 0.9265 0.9726; 0.3331 0.0049 0.2240; 0.5010 0.2432 0.2236; 0.3305 0.1819 0.4729; 0.5161 0.4086 0.4762; 0.3332 0.9868 0.7193; 0.5140 0.2398 0.7241; 0.3182 0.1785 0.9705; 0.5020 0.4291 0.9711; 0.3342 0.4814 0.2261; 0.4978 0.7630 0.2260; 0.3314 0.6779 0.4727; 0.5140 0.9131 0.4740; 0.3246 0.4928 0.7177; 0.5155 0.7530 0.7157; 0.3407 0.6585 0.9706; 0.5002 0.9016 0.9685; 0.6693 0.9969 0.2236; 0.8323 0.2359 0.2292; 0.6676 0.1618 0.4692; 0.8348 0.4144 0.4654; 0.6723 0.9972 0.7197; 0.8304 0.2473 0.7132; 0.6820 0.1674 0.9753; 0.8372 0.4127 0.9753; 0.6542 0.4943 0.2321; 0.8450 0.7610 0.2288; 0.6707 0.6675 0.4699; 0.8352 0.9177 0.4723; 0.6844 0.5125 0.7111; 0.8356 0.7557 0.7122; 0.6714 0.6713 0.9696; 0.8522 0.9084 0.9700"}}, "run_times": ["one route's r²SCAN+rVV10 relaxations and elastic bands in our DFT code, with starts and steps from PET-MAD (96 atoms): 1,017 s on 8 vCPUs (Intel Xeon).", "a search for paths with PET-MAD, and its r²SCAN+rVV10 saddles in our DFT code, 2 runs (96 atoms): 2,798 to 9,137 s each on 16 vCPUs (AMD EPYC, Intel Xeon).", "r²SCAN+rVV10 single points in our DFT code, with a search for lower electronic states and Bader charges (96 atoms): 408 s on 8 vCPUs (AMD EPYC 9755).", "the phases, bands and saddle relaxed again in r²SCAN, in our DFT code, with steps from PET-MAD (96 atoms): 413 s on 8 vCPUs (AMD EPYC).", "r²SCAN single points in our DFT code, with a search for lower electronic states (96 atoms): 175 s on 8 vCPUs (AMD EPYC 9755).", "the phases, bands and saddle relaxed again in PBEsol, in our DFT code, with steps from PET-MAD (96 atoms): 598 s on 8 vCPUs (Intel Xeon).", "PBEsol single points in our DFT code, with a search for lower electronic states (96 atoms): 46 s on 8 vCPUs (AMD EPYC 9755).", "the phases, bands and saddle relaxed again in LDA, in our DFT code, with steps from PET-MAD (96 atoms): 646 s on 8 vCPUs (AMD EPYC).", "LDA single points in our DFT code, with a search for lower electronic states (96 atoms): 38 s on 8 vCPUs (AMD EPYC 9755).", "HSE06 single points in our DFT code, with a search for lower electronic states (96 atoms): 25 s on one H100.", "r²SCAN+rVV10 single points in our DFT code, with a search for lower electronic states and Berry phases (96 atoms): 627 s on 8 vCPUs (Intel Xeon).", "r²SCAN single points in our DFT code, with a search for lower electronic states and Berry phases (96 atoms): 397 s on 8 vCPUs (AMD EPYC 9755).", "PBEsol single points in our DFT code, with a search for lower electronic states and Berry phases (96 atoms): 88 s on 8 vCPUs (AMD EPYC 9755).", "LDA single points in our DFT code, with a search for lower electronic states and Berry phases (96 atoms): 97 s on 8 vCPUs (AMD EPYC 9755)."]}